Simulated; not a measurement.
{"reaction": "[NiF(H₂O)₅]²⁺ + e⁻ ⇌ [NiF(H₂O)₅]⁺", "what": "Reduction of Ni(III) with 1 × fluoride, at a net charge of +2, to Ni(II), with no proton", "ligand": {"name": "fluoride", "as_a_neutral_molecule": "HF", "SMILES_without_its_movable_protons,_and_with_its_donors_numbered": "[F-:1]"}, "about": "An equilibrium in water at 25 °C and infinite dilution, of the sort that decides what wet etches, cleans and polishes dissolve and keep in solution. A complex here has one central atom, and is given in its lowest form found, with whatever number of bound waters that has. Ions and ligands are crossed to fill series, so many of these species would really precipitate, polymerise or react further, or form too slowly to be seen, and none of that is considered.", "series": ["Reduction of M(III) with 1 × fluoride, at a net charge of +2, to M(II), with no proton", "Reduction of Ni(III) with 1 × L, at a net charge of +2, to Ni(II), with no proton", "Reduction of Ni(III) with n × fluoride, at a net charge of +3 − n, to Ni(II), with no proton", "Reduction of Ni(III) with 1 × fluoride, at a net charge of q, to Ni(II), with no proton"], "method": {"solvent": "There are two models of the water, both inside a continuum. The fuller one gives each solute 12 explicit outer waters, beyond any that are bound to its centre. The other has no outer waters. The continuum has no hydrogen bonds, and hydrates small or highly charged ions too weakly, so without outer waters a reaction that neutralises charge is often too favourable by many powers of ten.", "structures": "The learned potential OrbMol-v2, with a cheap continuum and corrections from DFT, searched the number of bound waters, the donors, the protons' places, the shape and the conformation. The lowest forms were then relaxed in B3LYP-D4 by PySCF, in C-PCM water with SMD's radii, with def2-SVP on H to F, def2-TZVP on heavier atoms (less the main groups' f functions), and diffuse functions on N, chalcogens and halogens. They were ranked by their free energy in ωB97M-V, the main method, less 8 kJ/mol for each bound water, which is our estimate of its gain from outer waters. The lowest was given outer waters, as were any close second and any likely form with one or two more bound waters, which may last only among outer ones. The lowest of those was then taken, by that method and the potential's vibrations, or by DFT's own where those were in doubt. It's used in every method. The model with no outer waters uses the form from which that cluster was begun, which needn't be its own lowest. Except under its clusters, a species is described below as it is with no outer waters.", "outer_waters": "The learned potential searched about 250 arrangements of the outer waters on that form, and B3LYP-D4 relaxed the whole of the likeliest cluster in which the solute keeps its protons and ligands. Its vibrations are from one-sided differences of DFT's forces, less the potential's estimate of their anharmonic error. A solute X has the chemical potential of X(H₂O)₁₂, less that of (H₂O)₁₂ at a twelfth of the liquid's concentration. One minimum so stands for the liquid's many arrangements. Bound waters may come off as it relaxes, which leaves more than 12 outer ones, and those further ones are subtracted at water's own chemical potential. The solute's conformation isn't searched again among the waters, so it may keep an inner hydrogen bond that they would really open. A free ligand, or an ion with only water's ligands, usually has the mean of two or three independent searches. Any CCSD(T) value with outer waters is ωB97M-V's, plus what CCSD(T) changes in the reaction without them, in which each proton is for this counted as H₃O⁺ less H₂O. There is none if a species has another form among the waters.", "free_energies": "All methods share the terms for nuclear motion: a rigid rotor with B3LYP-D4's unscaled harmonic vibrations, from differences of its forces, with Grimme's free-rotor entropy for modes under about 100 cm⁻¹. Small imaginary wavenumbers, which waters' nearly free turns often give, count as real. The terms include the spin's multiplicity and the symmetry number, which for a complex and its clusters is that of its donors on the nearest ideal polyhedron, halved if it's chiral and its ligand isn't. A linear complex has the whole molecule's, if that is larger. Other forms, conformers and orbital degeneracy aren't counted. Solutes are at 1 mol/L, and water is the pure liquid.", "energies": "Final energies are single points by PySCF, in the def2-TZVPD basis with density fitting, in SMD's continuum of water at 25 °C, with SMD18's radii for Br and I and at least 2 Å for each metal. Elements past Kr have def2's scalar-relativistic core potentials, and there is no other relativity, no spin–orbit coupling and no counterpoise correction. The second continuum is C-PCM, with 1.2 times the van der Waals radii (1.32 Å for H, and at least 2.4 Å for metals) and no surface tensions. The values in a vacuum are on the same structures. There most ions with two or more negative charges don't bind their last electrons, which only the basis holds in. Open shells are unrestricted. Several fillings of the centre's open shell were tried where its levels lie close. ", "water": "With outer waters, a water molecule's chemical potential is the step from (H₂O)₁₂ to (H₂O)₁₃, by the means of about 16 searches of each. Without them, it's that of one molecule in the continuum, at 55.34 mol/L.", "protons": "With outer waters, the proton's chemical potential is calculated, as the step from (H₂O)₁₂ to H⁺(H₂O)₁₂. Without them it isn't calculated: its hydration free energy is −1112.5 kJ/mol, which Tissandier and colleagues derived from measurements (as given by Kelly, Cramer and Truhlar, J. Phys. Chem. B 111, 408).", "electrons": "The electron is at the standard hydrogen electrode, with H₂ gas at 1 bar calculated in the same method.", "properties": "Charges, spins and Wiberg's bond orders are of ωB97M-V's orbitals in SMD, in intrinsic atomic orbitals that are built on the free atoms' Hartree–Fock orbitals. The frontier levels are that calculation's too, where the lowest empty one is often a diffuse state, and the dipole is about the centre of mass.", "tests": "Of 464 species that were searched again with twice the starts, 13 came out over 14 kJ/mol lower with outer waters, which is 2.5 powers of ten in a constant, and 13 as much higher. The largest fall was 25 kJ/mol. Of 925 searches of outer waters on ions that had several, 1 ended over 25 kJ/mol above their middle one, or the lower of two. Such a stray is left out, but wouldn't be noticed in a complex with a ligand, which nearly always has only one. In 189 reactions with no outer waters, ωB97M-V/def2-QZVPPD was 2.9 kJ/mol from the main method on average (4.2% of their free energies' mean size). In 189 reactions with no outer waters, ωB97M-V by Psi4 was 0.9 kJ/mol from the main method on average (1.3% of their free energies' mean size).", "runs": "The runs below include those on rival forms, whose warnings needn't apply to the forms that are used."}, "results": [{"model": "with 12 outer waters", "equation": "[NiF(H₂O)₅]²⁺ + e⁻ ⇌ [NiF(H₂O)₅]⁺", "known_error": "Against 76 potentials that were measured, or follow from measured constants, ωB97M-V's values with 12 outer waters were 0.20 V off on average (34% of their mean size), with a mean error of +0.12. The other methods' average misses were: PBE0-D3(BJ) 0.19, r²SCAN-D4 0.31, CCSD(T) 0.08 (on 12). Between like-charged cases that differ only in the ion or the ligand, the 104 changes were off by 35% of their measured mean size, and 96% of the 83 of 0.2 V or more had the right sign. Within one oxidation state, the 46 changes were off by 14% of their measured mean size, and 100% of the 35 of 0.2 V or more had the right sign. The check of ωB97M-V, whose marks were 0.3 V, 50% and 85%, was passed. For the 13 with this case's charges, the mean error was +0.08, with a standard deviation of 0.17. Too few have this ion or this ligand to give an error for those.", "scatter": "Independent searches of one solute's outer waters scatter by about 6 kJ/mol, which here is a standard deviation of about 0.08 in the value.", "standard potential against the hydrogen electrode, in V": {"ωB97M-V": 2.8, "PBE0-D3(BJ)": 2.73, "r²SCAN-D4": 1.95}, "agreement": "The 3 methods agree in sign, and span 0.85, or 30% of ωB97M-V's value. They share the structures and the model of the water, whose errors aren't in that spread."}, {"model": "with no outer waters", "equation": "[NiF(H₂O)₅]²⁺ + e⁻ ⇌ [NiF(H₂O)₅]⁺", "known_error": "Against 76 potentials that were measured, or follow from measured constants, ωB97M-V's values with no outer waters were 0.47 V off on average (83% of their mean size), with a mean error of +0.43. The other methods' average misses were: PBE0-D3(BJ) 0.36, r²SCAN-D4 0.27, LC-ωPBE-D3(BJ) 0.44, CCSD(T) 0.29 (on 12). Between like-charged cases that differ only in the ion or the ligand, the 104 changes were off by 29% of their measured mean size, and 99% of the 83 of 0.2 V or more had the right sign. Within one oxidation state, the 46 changes were off by 18% of their measured mean size, and 100% of the 35 of 0.2 V or more had the right sign. The check of ωB97M-V, whose marks were 0.3 V, 50% and 85%, was missed. For the 13 with this case's charges, the mean error was +0.54, with a standard deviation of 0.17. Too few have this ion or this ligand to give an error for those.", "standard potential against the hydrogen electrode, in V": {"ωB97M-V": 3.2, "PBE0-D3(BJ)": 2.94, "r²SCAN-D4": 2.27, "LC-ωPBE-D3(BJ)": 2.96}, "agreement": "The 4 methods agree in sign, and span 0.93, or 29% of ωB97M-V's value. They share the structures and the model of the water, whose errors aren't in that spread.", "in_another_continuum": {"ωB97M-V in C-PCM": 3.58}}], "free_energy's_parts_kJ_per_mol, with H₂ as the reductant": {"ωB97M-V energy in a vacuum": 219.0, "ωB97M-V SMD solvation": 622.2, "the protons' cited hydration": -1112.5, "B3LYP-D4 nuclear motion, with spin and symmetry": -37.2, "total with no outer waters": -308.5, "ωB97M-V change to the model with outer waters": 38.7, "total with 12 outer waters": -269.8}, "species": [{"species": "[NiF(H₂O)₅]²⁺", "spin": "doublet", "spins_tried": ["doublet", "quartet"], "ωB97M-V_⟨S²⟩": 0.768, "coordination_number": 6, "shape": "octahedral", "opposite_each_other": ["F and H₂O", "H₂O and H₂O", "H₂O and H₂O"], "bonds_to_the_centre": [{"donor": "F", "B3LYP-D4_lengths_Å": [1.763], "ωB97M-V_bond_orders": [0.53]}, {"donor": "H₂O", "B3LYP-D4_lengths_Å": [1.896, 1.982, 1.988, 2.041, 2.042], "ωB97M-V_bond_orders": [0.33, 0.28, 0.27, 0.24, 0.24]}], "ωB97M-V_charges_e": {"Ni": 1.65, "F": -0.58, "H₂O, on average": 0.19}, "ωB97M-V_spin_on_the_centre": 0.9, "most_positive_proton": {"on": "O", "ωB97M-V_charge_e": 0.463, "B3LYP-D4_bond_length_Å": 0.978}, "ωB97M-V_levels_eV": {"highest filled": -12.024, "lowest empty": -3.52}, "ωB97M-V_dipole_D": 5.82, "ωB97M-V_SMD_solvation_energy_kJ_per_mol": -983.7, "B3LYP-D4_zero_point_energy_kJ_per_mol": 341.7, "symmetry_number": 4, "searched": {"relaxations by the learned potential": 264, "constitutions ranked by DFT": 13, "forms that DFT began to relax": 13}, "other_forms": [{"form": "[NiF(H₂O)₅]²⁺", "spin": "doublet", "shape": "octahedral", "donors": {"F": 1, "H₂O": 5}, "free_energy_above_it_with_no_outer_waters_kJ_per_mol": {"ωB97M-V": -3.2, "PBE0-D3(BJ)": -3.3, "r²SCAN-D4": -3.6, "LC-ωPBE-D3(BJ)": -3.2}}, {"form": "[Ni(HF)(OH)(H₂O)₄]²⁺", "spin": "quartet", "shape": "octahedral", "donors": {"HF": 1, "H₂O": 4, "OH": 1}, "free_energy_above_it_with_no_outer_waters_kJ_per_mol": {"ωB97M-V": 7.1, "PBE0-D3(BJ)": 7.9, "r²SCAN-D4": 47.0, "LC-ωPBE-D3(BJ)": 15.5}}], "B3LYP-D4_harmonic_wavenumbers_cm⁻¹": "59i 51 90 116 149 153 157 166 168 189 202 210 221 261 266 388 436 447 586 598 607 613 617 648 690 723 743 750 784 855 1562 1568 1569 1585 1592 3662 3689 3695 3709 3714 3735 3764 3771 3782 3786", "B3LYP-D4_atoms_Å": "Ni 0.000 0.000 0.000; F -1.662 0.401 0.431; O 0.123 1.561 -1.311; O 0.636 1.106 1.525; O 0.031 -1.621 1.239; O -0.661 -1.185 -1.445; O 1.806 -0.390 -0.425; H -0.704 1.678 -1.813; H 0.274 2.410 -0.857; H 0.001 1.813 1.743; H 1.483 1.551 1.340; H -0.657 -2.271 1.008; H -0.142 -1.370 2.165; H -1.594 -0.984 -1.644; H -0.177 -1.069 -2.284; H 2.018 -1.330 -0.258; H 2.018 -0.217 -1.363", "its_clusters_with_outer_waters": [{"hydrogen_bonds_given_to_the_outer_waters": 10, "hydrogen_bonds_taken_from_them": 4, "ωB97M-V_charge_on_them_e": 0.76, "B3LYP-D4_bonds_to_the_centre_Å": {"F": [1.851], "H₂O": [1.879, 1.887, 1.908, 2.107, 2.127]}, "ωB97M-V_chemical_potential_less_that_with_no_outer_waters_kJ_per_mol": -77.7}], "the_first_cluster's_B3LYP-D4_atoms_Å": "Ni 0.000 0.000 0.000; F -1.714 0.513 0.472; O 0.189 1.492 -1.126; O 0.756 1.107 1.651; O -0.096 -1.546 1.077; O -0.693 -1.131 -1.637; O 1.798 -0.498 -0.400; H -0.498 1.518 -1.875; H 0.172 2.394 -0.656; H 0.072 1.767 1.918; H 1.548 1.642 1.387; H -0.963 -2.081 0.989; H 0.047 -1.343 2.051; H -1.628 -0.916 -1.893; H -0.163 -0.903 -2.450; H 1.888 -1.493 -0.580; H 2.155 -0.025 -1.202; O -1.390 1.533 -3.195; H -0.782 0.954 -3.702; H -2.149 0.949 -2.983; O -0.508 -3.832 -1.331; H -0.635 -2.877 -1.552; H -0.699 -4.320 -2.147; O 2.835 0.680 -2.580; H 3.742 0.410 -2.798; H 2.850 1.651 -2.564; O 0.409 -0.844 3.568; H 1.169 -1.310 3.951; H 0.774 -0.016 3.189; O -3.206 -0.485 -2.455; H -3.580 -1.093 -3.110; H -3.678 -0.668 -1.607; O 2.768 2.753 0.852; H 3.408 3.077 1.506; H 3.301 2.428 0.109; O 0.292 3.829 -0.001; H -0.317 3.713 0.759; H 1.190 3.706 0.372; O -3.880 -0.994 0.121; H -3.161 -0.371 0.379; H -4.664 -0.734 0.627; O -2.171 -3.057 0.826; H -2.904 -2.472 0.525; H -1.855 -3.535 0.032; O 0.611 -0.345 -3.854; H 1.477 0.006 -3.545; H 0.809 -0.974 -4.564; O -1.406 2.765 1.938; H -1.932 2.925 2.735; H -1.841 2.031 1.456; O 2.116 -3.043 -0.899; H 1.232 -3.462 -1.035; H 2.503 -3.501 -0.137"}, {"species": "[NiF(H₂O)₅]⁺", "spin": "triplet", "spins_tried": ["triplet"], "ωB97M-V_⟨S²⟩": 2.003, "coordination_number": 6, "shape": "octahedral", "opposite_each_other": ["F and H₂O", "H₂O and H₂O", "H₂O and H₂O"], "bonds_to_the_centre": [{"donor": "F", "B3LYP-D4_lengths_Å": [1.946], "ωB97M-V_bond_orders": [0.22]}, {"donor": "H₂O", "B3LYP-D4_lengths_Å": [2.104, 2.106, 2.107, 2.112, 2.112], "ωB97M-V_bond_orders": [0.15, 0.16, 0.15, 0.16, 0.15]}], "ωB97M-V_charges_e": {"Ni": 1.42, "F": -0.85, "H₂O, on average": 0.09}, "ωB97M-V_spin_on_the_centre": 1.79, "most_positive_proton": {"on": "O", "ωB97M-V_charge_e": 0.434, "B3LYP-D4_bond_length_Å": 0.971}, "ωB97M-V_levels_eV": {"highest filled": -10.539, "lowest empty": 0.488}, "ωB97M-V_dipole_D": 8.27, "ωB97M-V_SMD_solvation_energy_kJ_per_mol": -361.5, "B3LYP-D4_zero_point_energy_kJ_per_mol": 327.8, "symmetry_number": 4, "searched": {"relaxations by the learned potential": 264, "constitutions ranked by DFT": 13, "forms that DFT began to relax": 7}, "B3LYP-D4_harmonic_wavenumbers_cm⁻¹": "87 102 110 116 120 120 133 135 146 148 150 155 168 170 255 269 324 329 339 436 447 453 456 475 482 564 569 585 590 609 1575 1576 1579 1580 1585 3745 3750 3751 3752 3754 3819 3823 3825 3825 3827", "B3LYP-D4_atoms_Å": "Ni 0.000 0.000 0.000; F -1.570 0.203 -1.132; O 0.173 2.100 0.143; O 1.679 -0.151 1.260; O -1.226 -0.044 1.713; O -0.066 -2.111 -0.005; O 1.239 -0.101 -1.700; H -0.524 2.498 -0.405; H 1.005 2.457 -0.208; H 2.325 0.568 1.167; H 2.185 -0.969 1.121; H -2.104 0.317 1.511; H -0.894 0.491 2.453; H -0.874 -2.457 0.407; H -0.055 -2.490 -0.899; H 0.775 0.258 -2.475; H 2.063 0.409 -1.638", "its_clusters_with_outer_waters": [{"hydrogen_bonds_given_to_the_outer_waters": 10, "hydrogen_bonds_taken_from_them": 5, "ωB97M-V_charge_on_them_e": 0.37, "B3LYP-D4_bonds_to_the_centre_Å": {"F": [2.068], "H₂O": [2.069, 2.091, 2.102, 2.109, 2.126]}, "ωB97M-V_chemical_potential_less_that_with_no_outer_waters_kJ_per_mol": -46.1}], "the_first_cluster's_B3LYP-D4_atoms_Å": "Ni 0.000 0.000 0.000; F -1.772 0.172 -1.051; O 0.134 2.118 0.130; O 1.771 -0.152 1.101; O -1.027 -0.103 1.793; O -0.094 -2.092 -0.185; O 1.133 0.025 -1.778; H -0.728 2.513 -0.156; H 0.814 2.418 -0.524; H 2.452 0.550 0.983; H 2.216 -1.019 0.953; H -1.963 0.213 1.827; H -0.566 0.322 2.559; H -0.863 -2.488 0.304; H -0.202 -2.396 -1.126; H 0.545 -0.018 -2.563; H 1.618 0.882 -1.840; O -3.806 -1.182 -0.160; H -3.060 -0.692 -0.600; H -4.484 -1.321 -0.837; O 0.194 1.097 3.918; H 0.683 1.833 3.478; H 0.882 0.525 4.291; O 2.475 -2.745 0.532; H 2.532 -3.322 1.309; H 1.518 -2.722 0.294; O -2.296 -3.164 0.973; H -2.945 -2.515 0.606; H -2.334 -3.041 1.934; O -0.443 -2.932 -2.739; H -0.653 -2.076 -3.179; H 0.392 -3.223 -3.138; O 1.370 3.045 2.380; H 0.817 2.823 1.590; H 1.202 3.980 2.573; O -1.008 -0.359 -3.484; H -1.436 0.108 -4.215; H -1.471 -0.089 -2.650; O -3.672 0.635 1.886; H -3.938 -0.016 1.196; H -4.081 0.317 2.706; O -2.374 2.719 -0.718; H -2.314 1.760 -0.946; H -2.410 3.182 -1.569; O 2.279 2.464 -1.474; H 2.570 3.195 -2.069; H 2.912 2.414 -0.725; O 3.478 2.020 0.955; H 2.908 2.525 1.582; H 4.366 2.001 1.342; O 3.004 4.476 -3.203; H 3.043 5.351 -2.784; H 3.889 4.350 -3.582"}], "run_times": ["a search by a learned potential (OrbMol-v2, with a cheap continuum), with single points and forces by B3LYP-D4 in C-PCM water in PySCF, 3 runs (17 to 20 atoms): 198 to 752 s each on 8 vCPUs (AMD EPYC).", "relaxation of the likeliest forms by B3LYP-D4 in C-PCM water, in PySCF, 4 runs (17 to 20 atoms): 215 to 2,389 s each on 8 vCPUs (AMD EPYC, Intel Xeon).", "a search by a learned potential (OrbMol-v2, with a cheap continuum), with single points by B3LYP-D4 in C-PCM water in PySCF, 2 runs (3 to 17 atoms): 18 to 230 s each on 8 vCPUs (AMD EPYC).", "relaxation of the likeliest forms by B3LYP-D4 in C-PCM water, in PySCF (3 atoms): 17 s on 4 vCPUs (AMD EPYC).", "vibrations by B3LYP-D4 in C-PCM water, in PySCF, 2 runs (2 to 3 atoms): 5 to 7 s each on 4 vCPUs (AMD EPYC).", "def2-TZVPD single points in PySCF, in four functionals in SMD water, and in ωB97M-V also in C-PCM and a vacuum, 14 runs (2 to 17 atoms): 5 to 766 s each on 4 vCPUs (AMD EPYC).", "vibrations by B3LYP-D4 in C-PCM water, in PySCF, 4 runs (17 atoms): 284 to 356 s each on 16 vCPUs (AMD EPYC, Intel Xeon).", "a search of outer waters by a learned potential (OrbMol-v2, with a cheap continuum), 4 runs (53 atoms): 861 to 1,072 s each on 32 vCPUs (AMD EPYC, Intel Xeon).", "relaxation with outer waters by B3LYP-D4 in C-PCM water, in PySCF, 4 runs (53 atoms): 850 to 3,283 s each on 16 vCPUs (AMD EPYC, Intel Xeon).", "def2-TZVPD single points in PySCF, in three functionals in SMD water, 3 runs (53 atoms): 1,465 to 1,929 s each on 16 vCPUs (AMD EPYC, Intel Xeon).", "vibrations with outer waters by B3LYP-D4 in C-PCM water, in PySCF, 6 runs (53 atoms): 1,477 to 2,926 s each on 32 vCPUs (AMD EPYC, Intel Xeon).", "relaxation by B3LYP-D4 in C-PCM water, in PySCF (2 atoms): 17 s on 4 vCPUs (AMD EPYC)."]}